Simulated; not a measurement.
{"formula": "Rb3K3PbI8", "space_group": "R-3m", "property": "orbital make-up of the electronic states", "method": {"name": "r²SCAN+rVV10, with Löwdin's projections of the states", "program": "our DFT code", "known_error": "In our tests on 61 crystals, our DFT code and VASP agreed within 0.05 eV on a centre and 1 point on a share nine times in ten, but another choice of orbitals often changes a share by 10 to 60% of itself, and typically moves a centre by 0.1 eV, or by 0.3 for an early metal's d and 0.7 for a metal's p."}, "notes": ["Our DFT code projects the states on free atoms' orbitals, made orthogonal by Löwdin's method, and our own script averages over energy, so counts and shares are approximate.", "A shell's centre is the mean energy of the middle 80% of its filled states, over all its element's atoms, and its marks are the means around their 10% and 90% points. Its count includes its share of the bonds, so a formally empty shell has one too.", "Energies are from the valence-band top, and states are counted down to −17 eV. A shell may have gaps between its marks, so its centre is a mean and needn't be a level. Weight in a distant band can pull a mark far out, and the centre too.", "The shares of the highest filled and the lowest empty state are means over any states that are degenerate with them. Those within 0.3 eV can differ, since a flatter band nearby can outweigh that state.", "The rest of the states lies in shells that aren't named, such as most elements' outer s, or in no orbital, as between the atoms. Most metals' empty p shells aren't projected on, so their neighbours' counts and shares take in part of that weight.", "These states are calculated without spin–orbit coupling, which would split I 5p, Pb 6p and Rb 4p.", "The remaining notes are on the crystal's structure and ground state.", "Without spin–orbit coupling, the gap in r²SCAN+rVV10 of a halide of Tl or Pb is typically about 10% too narrow.", "With spin–orbit coupling a gap in r²SCAN+rVV10 is usually too narrow, so it needn't be nearer the real one than the gap without."], "structure": {"cell": {"a": 9.956, "c": 25.105}, "sites": [["Rb", "9d", 0.5, 0, 0.5], ["K", "9e", 0.5, 0, 0], ["Pb", "3a", 0, 0, 0], ["I", "6c", 0, 0, 0.2541], ["I", "18h", 0.1555, 0.8445, 0.0739]], "relaxed_in": "r²SCAN+rVV10", "starting_structure": "a calculated one from the Alexandria database"}, "values": {"filled_shells": {"Rb 4p": {"electrons_per_atom": 6.0, "centre_eV": -9.77, "lower_mark_eV": -9.9, "upper_mark_eV": -9.7}, "K 3p": {"electrons_per_atom": 6.0, "centre_eV": -12.6, "lower_mark_eV": -12.7, "upper_mark_eV": -12.5}, "Pb 6s": {"electrons_per_atom": 2.0, "centre_eV": -6.5, "lower_mark_eV": -7.9, "upper_mark_eV": -1.6}, "Pb 6p": {"electrons_per_atom": 1.6, "centre_eV": null, "lower_mark_eV": null, "upper_mark_eV": -1.6}, "I 5p": {"electrons_per_atom": 5.6, "centre_eV": -0.91, "lower_mark_eV": -1.7, "upper_mark_eV": -0.5}}, "shares_within_0.3_eV_of_the_valence_band_top_percent": {"I 5p": 85, "Pb 6s": 14, "the rest": 1}, "shares_within_0.3_eV_of_the_conduction_band_bottom_percent": {"Pb 6p": 59, "I 5p": 19, "the rest": 23}, "shares_of_the_highest_filled_state_percent": {"I 5p": 85, "Pb 6s": 14, "the rest": 1}, "shares_of_the_lowest_empty_state_percent": {"Pb 6p": 57, "I 5p": 17, "the rest": 26}}, "ground_state": {"method": "r²SCAN+rVV10", "program": "our DFT code", "energy_above_hull_meV_per_atom": 17, "magnetic_order": "none"}, "notes_on_the_results": {"notes": ["Part of Pb 6p lies far down, among the s bands, which pull its lower mark down to −9.9 eV, and can pull its centre too, which comes out at −2.50 eV, so neither is given as a value.", "The highest energy at which Rb 4p holds most of the states is −9.62 eV, and the next band begins 2.70 eV above that. The highest energy at which K 3p holds most of the states is −12.52 eV, and the next band begins 1.00 eV above that."]}, "run_times": {"this_property": ["Our DFT code, r²SCAN+rVV10 single point with density of states (15 atoms, 3×3×3 k-mesh, 7×7×7 k-mesh for the density of states): 76 s on 16 vCPUs (Intel Xeon)."]}}